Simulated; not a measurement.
{"formula": "Ca2Ag", "space_group": "Pnma", "property": "relaxed structure and formation energy", "method": {"name": "r²SCAN", "program": "dft", "known_error": "On alloys and other crystals with few anions or none in our tests, it missed measured formation enthalpies by 0.05 eV per atom and volumes by 1.5% on average. Its competing phases and elements may have used any of our builds. Put on one zero, their energies agreed within 0.13 meV per atom in nine of ten, but about one magnetic run in fifty ended in another state."}, "notes": ["A learned potential took the relaxation's first steps, and DFT finished it. No distortion of lower symmetry was looked for, except any that an order of spins or orbitals brings, so the crystal may be unstable against one.", "The hull is built from a list of measured and predicted phases of these elements, in the same method. Most of those were relaxed by a learned potential and then loosely by DFT, which in a few left the potential's cell as it was.", "In our tests the cohesive energies of 22 transition metals missed by 0.4 eV per atom on average, and a compound carries its elements' errors in proportion.", "The states at the Fermi level are averaged over about 0.1 eV.", "A label such as Ca1 counts that element's sites, in the structure's order.", "The formation energy is relative to fcc Ca and fcc Ag."], "structure": {"cell": {"a": 6.186, "b": 4.434, "c": 14.509}, "sites": [["Ca", "4c", 0.131, 0.25, 0.0956], ["Ca", "4c", 0.3659, 0.25, 0.8335], ["Ag", "4c", 0.1366, 0.25, 0.4813]], "relaxed_in": "r²SCAN", "before_relaxation": {"source": "a guess, made by putting other elements into another crystal's structure, and relaxing or resizing it with learned potentials", "space_group": "Pnma", "cell": {"a": 6.243, "b": 4.45, "c": 14.351}, "sites": [["Ca", "4c", 0.1328, 0.25, 0.0965], ["Ca", "4c", 0.3642, 0.25, 0.833], ["Ag", "4c", 0.1371, 0.25, 0.4819]]}}, "values": {"formation_energy_eV_per_atom": -0.201, "energy_above_hull_meV_per_atom": 30, "cohesive_energy_eV_per_atom": 2.55, "band_gap_eV": 0.0, "states_at_fermi_level_per_eV_per_atom": 0.69, "unenhanced_sommerfeld_coefficient_mJ_per_K2_per_mol_of_atoms": 1.62, "density_g_per_cm3": 3.14, "volume_Å3_per_atom": 33.16, "magnetic_order": "none", "dimensions_of_bonding": 3, "is_polar": false, "nearest_neighbours_Å": {"Ag–Ag": 2.84, "Ca–Ag": 3.08}, "neighbours": {"Ca1": "4 Ag (2 at 3.12, 1 at 3.26 and 1 at 3.32 Å) and 9 Ca at 3.90 to 4.10 Å", "Ca2": "3 Ag (2 at 3.08 and 1 at 3.17 Å) and 9 Ca at 3.93 to 4.10 Å", "Ag": "2 Ag at 2.84 Å and 7 Ca at 3.08 to 3.32 Å"}, "lowest_mixture_of_other_formulas": [{"formula": "Ca5Ag3", "space_group": "I4/mcm", "share_of_atoms": 0.667, "formation_energy_eV_per_atom": -0.257, "structure_is_from": "the Materials Project"}, {"formula": "Ca3Ag", "space_group": "Pnma", "share_of_atoms": 0.333, "formation_energy_eV_per_atom": -0.178, "structure_is_by_analogy": true}], "energy_above_that_mixture_meV_per_atom": 30}, "notes_on_the_results": {"notes": ["Another structure of this formula, one from Alexandria in space group Pnma too but with its atoms arranged differently, lies 19 meV per atom below the crystal. That structure has a formation energy of −0.220 eV per atom and 30.4 Å³ per atom, and is listed with 12 atoms in its primitive cell. On its own mesh of k-points, that structure's gap is zero in r²SCAN.", "The relaxed crystal is itself among the listed phases, one built by analogy with a form of Ca₂Cu.", "No lower state came from starting with parallel or opposed spins."]}, "run_times": {"relaxation_and_ground_state": ["The learned potential PET-MAD, first guess at the structure, which DFT may not use (12 atoms): 15 s on 4 vCPUs (AMD EPYC).", "r²SCAN single point, 9 runs (12 atoms): from 21 s (80 k-points, light settings) to 85 s (80 k-points, spin-polarised, light settings) on 4 vCPUs (Intel Xeon), summing to 8.2 min.", "r²SCAN single point, 2 runs (12 atoms): 21 s (80 k-points, spin-polarised, light settings) and 26 s (240 k-points) on 16 vCPUs (Intel Xeon).", "r²SCAN relaxation, 2 runs (12 atoms): 12 s (240 k-points, 4 steps) and 22 s (100 k-points, 5 steps) on 16 vCPUs.", "r²SCAN single point with band energies (12 atoms, 112 k-points, bands at 138 k-points): 18 s on 16 vCPUs (Intel Xeon).", "Together these used 60 vCPU-minutes."]}}